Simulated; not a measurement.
{"formula": "MgMnSn", "space_group": "Pnma", "property": "relaxed structure and formation energy", "method": {"name": "r²SCAN", "program": "dft", "known_error": "On magnetic metals in our tests, it missed measured formation enthalpies by 0.08 eV per atom and volumes by 2% on average. Its competing phases and elements may have used any of our builds. Put on one zero, their energies agreed within 0.13 meV per atom in nine of ten, but about one magnetic run in fifty ended in another state."}, "notes": ["The values with spin–orbit coupling rest on a further run, with no atom moved and the spins started along c. All the others leave it out.", "The hull is built from a list of measured and predicted phases of these elements, in the same method. Most of those were relaxed by a learned potential and then loosely by DFT, which in a few left the potential's cell as it was.", "In our tests the cohesive energies of 22 transition metals missed by 0.4 eV per atom on average, and a compound carries its elements' errors in proportion.", "r²SCAN puts grey tin, the reference for Sn, about 0.1 eV per atom too far below white tin, the metal (against the real difference in Mehl et al., arXiv:2010.07168). So a metal's formation energy can be about 0.1 eV too high for each Sn atom, as our fit to measured intermetallics also finds, with a wide scatter. That changes its energy above the hull only where elemental Sn is a competing phase.", "r²SCAN can give a metal moments that are too large, or that the real one lacks, and can choose the wrong order.", "r²SCAN's large moments on Mn made several metals' volumes over 5% too large in our tests."], "caution": "Some of these results are doubtful; see the notes after them.", "values": {"formation_energy_eV_per_atom": -0.117, "energy_above_hull_meV_per_atom": 49, "cohesive_energy_eV_per_atom": 2.85, "band_gap_eV": 0.0, "states_at_fermi_level_per_eV_per_atom": 0.06, "unenhanced_sommerfeld_coefficient_mJ_per_K2_per_mol_of_atoms": 0.15, "density_g_per_cm3": 5.14, "volume_Å3_per_atom": 21.31, "magnetic_order": "antiferromagnetic", "kind_of_order_is_decided_in_this_method": true, "net_moment_μB_per_formula_unit": 0.0, "formation_energy_with_spin_orbit_eV_per_atom": -0.118, "band_gap_with_spin_orbit_eV": 0.0, "states_at_fermi_level_with_spin_orbit_per_eV_per_atom": 0.06, "dimensions_of_bonding": 3, "is_polar": false, "nearest_neighbours_Å": {"Mn–Sn": 2.75, "Mg–Sn": 2.95}, "neighbours": {"Mg": "5 Sn (1 at 2.95, 2 at 3.06 and 2 at 3.08 Å) and 5 Mn (1 at 3.09, 2 at 3.18 and 2 at 3.47 Å)", "Mn": "4 Sn (1 at 2.75, 2 at 2.76 and 1 at 2.80 Å), 2 Mn at 2.95 Å and 5 Mg (1 at 3.09, 2 at 3.18 and 2 at 3.47 Å)", "Sn": "4 Mn (1 at 2.75, 2 at 2.76 and 1 at 2.80 Å) and 5 Mg (1 at 2.95, 2 at 3.06 and 2 at 3.08 Å)"}, "shortest_distances_of_other_pairs_Å": {"Mg–Mg": 3.73}, "lowest_mixture_of_other_formulas": [{"formula": "Mg2Sn", "space_group": "Fm-3m", "share_of_atoms": 0.5, "formation_energy_eV_per_atom": -0.26, "structure_is_from": "the Materials Project"}, {"formula": "Mn3Sn2", "space_group": "Pnma", "share_of_atoms": 0.278, "formation_energy_eV_per_atom": -0.062, "structure_is_from": "the Materials Project"}, {"formula": "Mn3Sn", "space_group": "Pm-3m", "share_of_atoms": 0.222, "formation_energy_eV_per_atom": -0.056, "structure_is_by_analogy": true}], "energy_above_that_mixture_meV_per_atom": 42}, "structure": {"cell": {"a": 7.426, "b": 4.258, "c": 8.088}, "sites": [["Mg", "4c", -0.0369, 0.25, 0.1862], ["Mn", "4c", 0.3791, 0.25, 0.94], ["Sn", "4c", 0.2503, 0.25, 0.6216]], "relaxed_in": "r²SCAN", "before_relaxation": {"source": "a guess, made by putting other elements into a known structure and scaling its cell", "space_group": "Pnma", "cell": {"a": 7.061, "b": 4.441, "c": 7.572}, "sites": [["Mg", "4c", 0.0019, 0.25, 0.1876], ["Mn", "4c", 0.346, 0.25, 0.9459], ["Sn", "4c", 0.2104, 0.25, 0.6186]]}}, "notes_on_the_results": {"notes": ["DFT reaches this structure both by itself and after a learned potential has taken the relaxation's first steps. No distortion of lower symmetry was looked for, except any that an order of spins or orbitals brings, so the crystal may be unstable against one.", "The states at the Fermi level are averaged over about 0.1 eV. Its bands overlap so little that this average may be what gives it most of them, so they and the Sommerfeld coefficient are only rough.", "The formation energy is relative to hcp Mg, antiferromagnetic δ-Mn (lower in r²SCAN than its usual form) and grey Sn.", "The crystal lies 49 meV per atom above another structure of this formula, one built by analogy with a form of MgMnGe, in space group P4/nmm. That structure has a formation energy of −0.166 eV per atom and 20.9 Å³ per atom, and is listed with 6 atoms in its primitive cell. On its own mesh of k-points, that structure's gap is zero in r²SCAN.", "The Mn₃Sn in the mixture lies 17 meV per atom below a measured form, which is in space group P6_3/mmc (COD 1522909).", "In its magnetic order, a distortion strains the crystal by up to 1.0% and shifts atoms by up to 0.04 Å, which is averaged out in the structure that is given.", "It has no gap, as the valence and conduction bands overlap, by at least 0.11 eV.", "With spin–orbit coupling it has no gap, as the valence and conduction bands overlap by at least 0.11 eV. Without it there is none, as they overlap by at least 0.11 eV. The two overlaps come from different k-points, so a change in them needn't all be the coupling's."]}, "run_times": {"relaxation_and_ground_state": ["The learned potential PET-OMat, first guess at the structure, which DFT may not use (12 atoms): 14 s on 4 vCPUs (AMD EPYC).", "r²SCAN single point, 5 runs (12 atoms, spin-polarised): from 20 s (54 k-points) to 36 s (128 k-points, light settings) on 4 vCPUs (Intel Xeon), summing to 2.4 min.", "r²SCAN single point, 12 runs (spin-polarised): from 8 s (12 atoms, 128 k-points, light settings) to 29 s (24 atoms, 192 k-points) on 16 vCPUs, summing to 3.3 min.", "r²SCAN relaxation, 6 runs (spin-polarised): from 6 s (12 atoms, 60 k-points, 2 steps) to 57 s (24 atoms, 90 k-points, 6 steps) on 16 vCPUs, summing to 2.7 min.", "r²SCAN single point with band energies, 3 runs (24 atoms, 192 k-points, spin-polarised): from 36 s (bands at 21 k-points) to 3.5 min (bands at 165 k-points) on 16 vCPUs, summing to 4.7 min.", "r²SCAN single point with density of states (24 atoms, 40 k-points, 320-point k-mesh for the density of states, spin-polarised): 76 s on 16 vCPUs (Intel Xeon).", "r²SCAN+SOC single point with density of states (24 atoms, 40 k-points, 320-point k-mesh for the density of states): 6.7 min on 16 vCPUs (Intel Xeon).", "r²SCAN+SOC single point with band energies (24 atoms, 40 k-points, bands at 15 k-points): 2.5 min on 16 vCPUs (Intel Xeon).", "Together these used 5.8 vCPU-hours."]}}